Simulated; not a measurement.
{"formula": "BaPdPt", "space_group": "Imma", "property": "relaxed structure and formation energy", "method": {"name": "r²SCAN", "program": "our DFT code", "known_error": "On alloys and other crystals with few anions or none in our tests, it missed measured formation enthalpies by 0.05 eV per atom and volumes by 1.5% on average. Its competing phases and elements may have used any of our builds. Put on one zero, their energies agreed within 0.13 meV per atom in nine of ten, but about one magnetic run in fifty ended in another state."}, "notes": ["A learned potential took the relaxation's first steps, and DFT finished it. No distortion of lower symmetry was looked for, except any that an order of spins or orbitals brings, so the crystal may be unstable against one.", "The values with spin–orbit coupling rest on a further run, with no atom moved. All the others leave it out. In our tests on six compounds, our DFT code and VASP differed by 0.01 eV per atom on average in the coupling's effect on the formation energy.", "The hull is built from a list of measured and predicted phases of these elements, in the same method. Most of those were relaxed by a learned potential and then loosely by DFT, which in a few left the potential's cell as it was.", "In our tests the cohesive energies of 22 transition metals missed by 0.4 eV per atom on average, and a compound carries its elements' errors in proportion.", "The states at the Fermi level are averaged over about 0.1 eV.", "The formation energy is relative to bcc Ba, fcc Pd (ferromagnetic in r²SCAN, unlike the real metal; the moments lower that metal by about 10 meV per Pd atom) and fcc Pt.", "Our list of phases has no other structure of this formula, so none was compared."], "values": {"formation_energy_eV_per_atom": -0.773, "energy_above_hull_meV_per_atom": 0, "cohesive_energy_eV_per_atom": 4.71, "band_gap_eV": 0.0, "states_at_fermi_level_per_eV_per_atom": 0.24, "unenhanced_sommerfeld_coefficient_mJ_per_K2_per_mol_of_atoms": 0.56, "density_g_per_cm3": 11.38, "volume_Å3_per_atom": 21.35, "magnetic_order": "none", "formation_energy_with_spin_orbit_eV_per_atom": -0.744, "band_gap_with_spin_orbit_eV": 0.0, "states_at_fermi_level_with_spin_orbit_per_eV_per_atom": 0.26, "dimensions_of_bonding": 3, "is_polar": false, "nearest_neighbours_Å": {"Pt–Pt": 2.8, "Pd–Pt": 2.83, "Ba–Pd": 3.29}, "neighbours": {"Ba": "6 Pd (4 at 3.29 and 2 at 3.35 Å), 6 Pt (2 at 3.30 and 4 at 3.34 Å) and 4 Ba (2 at 3.46 and 2 at 3.47 Å)", "Pd": "4 Pt at 2.83 Å, 2 Pd at 2.85 Å and 6 Ba (4 at 3.29 and 2 at 3.35 Å) [icosahedron]", "Pt": "2 Pt at 2.80 Å, 4 Pd at 2.83 Å and 6 Ba (2 at 3.30 and 4 at 3.34 Å) [icosahedron]"}, "lowest_mixture_of_other_formulas": [{"formula": "Ba2Pd3Pt", "space_group": "R-3m", "share_of_atoms": 0.5, "formation_energy_eV_per_atom": -0.714, "structure_is_from": "our own calculations"}, {"formula": "Ba2PdPt3", "space_group": "R-3m", "share_of_atoms": 0.5, "formation_energy_eV_per_atom": -0.823, "structure_is_from": "Alexandria"}], "energy_above_that_mixture_meV_per_atom": -4}, "structure": {"cell": {"a": 5.596, "b": 5.702, "c": 8.031}, "sites": [["Ba", "4e", 0, 0.25, 0.6228], ["Pd", "4a", 0, 0, 0], ["Pt", "4c", 0.25, 0.25, 0.25]], "relaxed_in": "r²SCAN", "before_relaxation": {"source": "a calculated one from the Open Quantum Materials Database", "space_group": "Imma", "cell": {"a": 5.645, "b": 5.777, "c": 8.091}, "sites": [["Ba", "4e", 0, 0.25, 0.6226], ["Pd", "4a", 0, 0, 0], ["Pt", "4c", 0.25, 0.25, 0.25]]}}, "notes_on_the_results": {"notes": ["The relaxed crystal is itself among the listed phases, one from OQMD.", "No lower state came from starting with parallel spins.", "It has no gap, as the valence and conduction bands overlap, by at least 0.45 eV.", "With spin–orbit coupling it has no gap, as the valence and conduction bands overlap by at least 0.37 eV. Without it there is none, as they overlap by at least 0.45 eV. The two overlaps come from different k-points, so a change in them needn't all be the coupling's."]}, "run_times": {"relaxation_and_ground_state": ["The learned potential PET-MAD, first guess at the structure, which DFT may not use (6 atoms): 14 s on 4 vCPUs (AMD EPYC).", "Our DFT code, r²SCAN single point, 5 runs (6 atoms): from 7 s (288 k-points, light settings) to 20 s (4×4×4 k-mesh, spin-polarised) on 4 vCPUs (Intel Xeon), summing to 71 s.", "Our DFT code, r²SCAN relaxation (6 atoms, 300 k-points, 4 steps): 17 s on 4 vCPUs (Intel Xeon).", "Our DFT code, r²SCAN single point with band energies, 2 runs (6 atoms, 7×7×7 k-mesh): 9 s (bands at 254 k-points) and 14 s (bands at 873 k-points) on 16 vCPUs (AMD EPYC).", "Our DFT code, r²SCAN single point with band energies, 2 runs (6 atoms, 7×7×7 k-mesh): 12 s (bands at 26 k-points) and 15 s (bands at 33 k-points) on 4 vCPUs (AMD EPYC).", "Our DFT code, r²SCAN single point with density of states (6 atoms, 180 k-points, 1,440-point k-mesh for the density of states): 25 s on 4 vCPUs (AMD EPYC).", "Our DFT code, r²SCAN+SOC single point with density of states (6 atoms, 180 k-points, 1,440-point k-mesh for the density of states): 20 s on 16 vCPUs (AMD EPYC).", "Our DFT code, r²SCAN+SOC single point with band energies (6 atoms, 180 k-points, bands at 13 k-points): 12 s on 16 vCPUs (AMD EPYC).", "Together these used 25 vCPU-minutes."]}}